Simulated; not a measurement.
{"formula": "C14H16FeN2O6", "space_group": "P2_1/c", "property": "effective masses", "method": {"name": "r²SCAN+rVV10 without spin–orbit coupling or phonons, as the bare bands' conductivity masses, averaged over each edge's carriers at 300 K", "program": "The DFT code and BoltzTraP2 26.3.1"}, "notes": ["A carrier's mass is the harmonic mean over directions.", "The distance to the next band is the least at one k-point, among the states within 0.1 eV of the edge.", "A density-of-states mass is that of one band with both spins which would hold as many carriers.", "The moments are held in their order, which a real crystal may have lost at 300 K. Another order, even of nearly the same energy, can halve or double a heavy mass.", "Coordinates of k are in the reciprocal axes of the conventional cell.", "The remaining notes are on the crystal's structure and ground state.", "Without a U, the gap in r²SCAN+rVV10 of a compound with moments on an open d shell can be several times too narrow.", "r²SCAN+rVV10 can choose the wrong magnetic order, or give one to a crystal that really has none."], "caution": "Some of these results are doubtful; see the notes after them.", "values": {"electron_mass_mₑ": 13, "electron_masses_by_direction_mₑ": {"at 5° from the normal to the bc plane": 10, "at 5° from c": 15, "along b": 17}, "electron_mass_within_layers_mₑ": 13, "electron_density_of_states_mass_mₑ": 4.7, "effective_density_of_conduction_states_at_300_K_per_cm3": 2.6e+20, "conduction_bottom_at": "zone-boundary point k = (0.5, 0, 0)", "distance_to_the_next_conduction_band_of_its_spin_eV": 0.0, "distance_to_the_conduction_bottom_of_the_other_spin_eV": 0.17, "hole_mass_mₑ": 8.3, "hole_masses_by_direction_mₑ": {"along a": 3.3, "normal to the ab plane": 31, "along b": 38}, "hole_mass_within_layers_mₑ": 8.8, "hole_density_of_states_mass_mₑ": 5.3, "effective_density_of_valence_states_at_300_K_per_cm3": 3.1e+20, "valence_top_at": "Γ", "distance_to_the_next_valence_band_of_its_spin_eV": 0.0, "distance_to_the_valence_top_of_the_other_spin_eV": 1.19}, "structure": {"cell": {"a": 9.113, "b": 8.41, "c": 11.056, "beta": 124.83}, "sites": [["N", "4e", 0.2579, 0.0696, 0.0554], ["H", "4e", 0.0183, 0.1542, 0.2004], ["H", "4e", 0.0899, 0.5151, 0.7872], ["H", "4e", 0.1504, 0.1779, 0.8548], ["H", "4e", 0.1754, 0.0441, 0.64], ["H", "4e", 0.2792, 0.7044, 0.3438], ["H", "4e", 0.3014, 0.0426, 0.5648], ["H", "4e", 0.3898, 0.5335, 0.7611], ["H", "4e", 0.4413, 0.2283, 0.4113], ["Fe", "2a", 0, 0, 0], ["C", "4e", 0.1456, 0.6676, 0.0241], ["C", "4e", 0.2615, 0.5298, 0.1231], ["C", "4e", 0.2735, 0.153, 0.9602], ["C", "4e", 0.4085, 0.6668, 0.3714], ["C", "4e", 0.408, 0.0346, 0.1873], ["C", "4e", 0.4223, 0.5797, 0.2707], ["C", "4e", 0.437, 0.2045, -0.0071], ["O", "4e", 0.0895, 0.0583, 0.2172], ["O", "4e", 0.0962, 0.6672, 0.8914], ["O", "4e", 0.1028, 0.7277, 0.5797]], "relaxed_in": "r²SCAN+rVV10", "starting_structure": "a measured one from the Crystallography Open Database"}, "ground_state": {"method": "r²SCAN+rVV10", "program": "dft", "energy_above_hull_meV_per_atom": 154, "magnetic_order": "ferromagnetic", "kind_of_order_is_decided_in_this_method": false}, "notes_on_the_results": {"notes": ["HSE06 puts the conduction bottom at Γ, so the electrons' masses may differ from these.", "The gap of these bands, 1.11 eV, is well under HSE06's, 2.64, but HSE06 can overstate the gaps of such compounds, so either may be the nearer.", "The remaining notes are on the crystal's structure and ground state.", "The magnetic order is undecided, since the lowest states are too close to rank with confidence.", "The gap depends on the order: in r²SCAN+rVV10 and on the same k-points, another state, with opposed spins and no net moment, has a gap that is 0.09 eV wider."], "on_the_method": {"known_error": "We have no test on magnets or on bands as narrow as its electrons' and holes', whose masses depend strongly on the functional, and whose real carriers often hop as small polarons."}}, "run_times": {"this_property": ["r²SCAN+rVV10 single point with band energies, 5 runs (78 atoms, 64 k-points, spin-polarised): from 56 s (bands at 26 k-points) to 4.8 min (bands at 320 k-points) on 16 vCPUs (AMD EPYC), summing to 11 min.", "BoltzTraP2, band interpolation and Boltzmann transport (78 atoms, 14 bands, 183 irreducible k-points): 4 s on 4 vCPUs (AMD EPYC).", "Together these used 3.0 vCPU-hours."]}}